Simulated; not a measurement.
{"formula": "K2BrCl", "space_group": "R-3m", "property": "relaxed structure and formation energy", "method": {"name": "r²SCAN+rVV10", "program": "dft"}, "notes": ["A learned potential took the relaxation's first steps, and DFT finished it. No distortion of lower symmetry was looked for, except any that an order of spins or orbitals brings, so the crystal may be unstable against one.", "The hull is built from a list of measured and predicted phases of these elements, in the same method. Most of those were relaxed by a learned potential and then loosely by DFT, which in a few left the potential's cell as it was.", "The formation energy is relative to bcc K, solid Br₂ and Cl₂ molecules.", "Our list of phases has no other structure of this formula, so none was compared.", "The relaxed crystal is itself among the listed phases, one from the Materials Project.", "The gap of a halide in r²SCAN+rVV10 is typically 25 to 35% too narrow, by our tests."], "values": {"formation_energy_eV_per_atom": -2.131, "energy_above_hull_meV_per_atom": 3, "cohesive_energy_eV_per_atom": 3.29, "band_gap_eV": 5.19, "gap_is_direct": true, "least_direct_gap_eV": 5.19, "density_g_per_cm3": 2.47, "volume_Å3_per_atom": 32.57, "magnetic_order": "none", "dimensions_of_bonding": 3, "is_polar": false, "nearest_neighbours_Å": {"K–Cl": 3.14, "K–Br": 3.25}, "neighbours": {"K": "3 Cl at 3.14 Å and 3 Br at 3.25 Å [KCl₃Br₃ octahedron]", "Br": "6 K at 3.25 Å", "Cl": "6 K at 3.14 Å"}, "lowest_mixture_of_other_formulas": [{"formula": "KBr", "space_group": "Fm-3m", "share_of_atoms": 0.5, "formation_energy_eV_per_atom": -1.979, "structure_is_from": "the Materials Project"}, {"formula": "KCl", "space_group": "Fm-3m", "share_of_atoms": 0.5, "formation_energy_eV_per_atom": -2.288, "structure_is_from": "the Materials Project"}], "energy_above_that_mixture_meV_per_atom": 3}, "structure": {"cell": {"a": 4.515, "c": 22.138}, "sites": [["K", "6c", 0, 0, 0.2459], ["Br", "3a", 0, 0, 0], ["Cl", "3b", 0, 0, 0.5]], "relaxed_in": "r²SCAN+rVV10", "before_relaxation": {"source": "a calculated one from the Materials Project", "space_group": "R-3m", "cell": {"a": 4.561, "c": 22.399}, "sites": [["K", "6c", 0, 0, 0.2462], ["Br", "3a", 0, 0, 0], ["Cl", "3b", 0, 0, 0.5]]}}, "notes_on_the_results": {"notes": ["No moments survive from a start with parallel spins.", "The band gap is direct, at Γ."], "on_the_method": {"known_error": "On compounds with a large volume per atom in our tests, it missed measured formation enthalpies by 0.06 eV per atom and volumes by 1.7% on average. Its competing phases and elements may have used any of our builds. Put on one zero, their energies agreed within 0.13 meV per atom in nine of ten, but about one magnetic run in fifty ended in another state."}}, "run_times": {"relaxation_and_ground_state": ["The learned potential PET-MAD, first guess at the structure, which DFT may not use (4 atoms): 12 s on 4 vCPUs (Intel Xeon).", "r²SCAN+rVV10 single point, 2 runs (4 atoms): 6 s (64 k-points, spin-polarised) and 14 s (256 k-points) on 4 vCPUs.", "r²SCAN+rVV10 relaxation (4 atoms, 64 k-points, 5 steps): 7 s on 4 vCPUs (Intel Xeon Platinum 8488C).", "r²SCAN+rVV10 single point with band energies, 2 runs (4 atoms, 64 k-points): 6 s (bands at 3 k-points) and 7 s (bands at 68 k-points) on 4 vCPUs.", "Together these used 3.5 vCPU-minutes."]}}